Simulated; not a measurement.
{"formula": "BaTi2O5", "space_group": "Pnma", "property": "point defect", "of": {"defect": "N on O's site", "site": ["O", "4c", 0.3258, 0.25, 0.0694]}, "method": {"name": "HSE06 supercell at one k-point, with the atoms held where r²SCAN left them after a search in PBEsol, and corrected for its size", "program": "VASP 6.6.1, with our DFT code for the band gap and the permittivities, and pydefect 0.10.1 for the correction", "known_error": "Only two deep acceptors' levels were checked, which were 0.06 and 0.13 eV deeper than measured."}, "notes": ["In such a compound of Ti, HSE06's gap may be too wide as well as too narrow, and the levels' depths err with it.", "The remaining notes are on the crystal's structure and ground state.", "In a wide-gap oxide of Ti, V, Nb, Ta, Mo or W, the gap in r²SCAN is typically 0 to 15% below the measured edge of absorption, by our tests."], "caution": "Some of these results are doubtful; see the notes after them.", "structure": {"cell": {"a": 10.304, "b": 3.919, "c": 10.913}, "sites": [["Ba", "4c", 0.05, 0.25, 0.177], ["Ti", "4c", 0.1468, 0.25, 0.5923], ["Ti", "4c", 0.2662, 0.25, 0.8974], ["O", "4c", 0.0996, 0.25, 0.9246], ["O", "4c", 0.1992, 0.25, 0.417], ["O", "4c", 0.2654, 0.25, 0.7201], ["O", "4c", 0.3258, 0.25, 0.0694], ["O", "4c", 0.4893, 0.25, 0.8508]], "relaxed_in": "r²SCAN", "starting_structure": "a calculated one from the Materials Project"}, "values": {"host_band_gap_eV": 4.54, "stable_charges": [3, 1, -1], "further_charges_may_be_stable": true, "transition_levels": [{"charges": "+3/+1", "above_valence_band_eV": 1.71, "below_conduction_band_eV": 2.83}, {"charges": "+1/-1", "above_valence_band_eV": 2.04, "below_conduction_band_eV": 2.49}]}, "ground_state": {"method": "r²SCAN", "program": "our DFT code", "energy_above_hull_meV_per_atom": 1, "magnetic_order": "none"}, "notes_on_the_results": {"notes": ["Charges from +3 to −1 were calculated, in a supercell of 96 atoms whose images lie 10.3 Å apart. There, at one mean-value k-point, away from Γ, VASP relaxed 17 defect structures with PBEsol, and then, with r²SCAN, the best at each charge that the defect held. A relaxation stops, often at its first step in the second functional, once it is predicted to gain under 4 meV more in the first or 8 meV in the second, and that gain is counted. One that runs out of steps may have up to 50 meV left. The size correction (after Kumagai and Oba) uses a static permittivity of 15 to 25 by axis. Of three sites it is on the one that is lowest at a charge of −1, by 0.31 and 0.84 eV in PBEsol. Its other charges were started only there, and on another site its levels may differ. Of the five sites that O has, only three were calculated.", "VASP then ran HSE06 on five of the defect's structures and on the perfect cell, with the atoms held. Those are the states that were stable in r²SCAN or might become so, and the hybrid hasn't tested any other charge. The valence-band top is the perfect cell's highest level, moved by r²SCAN's step from its k-point to the true top, and the gap of 4.5 eV is HSE06's by our DFT code.", "As the Fermi level rises through the gap, the defect's charge goes from +3 to +1, then −1. (+3/+1) lies 1.71 eV above the valence-band top and 2.83 eV below the conduction-band bottom. It takes more than one electron at once (negative U), and there the charge +2 lies 0.20 eV higher. (+1/−1) lies 2.04 eV above the valence-band top and 2.49 eV below the conduction-band bottom. It takes more than one electron at once, but there the charge 0 lies 0.05 eV higher, so near that a negative U isn't shown.", "Counting from the valence-band top, the study from r²SCAN's energies, in the same gap, has (+3/+1) at 1.61 eV; (+1/0) at 1.81 eV; (0/−1) at 1.99 eV.", "At a charge of −1, it has 3 Ti at 1.94 Å, where O had 3 Ti at 1.99 Å. At a charge of +1, it has 1 O at 1.48 Å and 3 Ti at 1.99 to 2.04 Å, where O had 3 Ti at 1.99 Å, and one O atom has moved 1.3 Å towards the defect's site. At a charge of +3, it has 2 O at 1.41 to 1.44 Å, where O had 3 Ti at 1.99 Å (of which 3 Ti are now 2.25 Å away), and lies 1.0 Å off the site, and one O atom has moved 1.2 Å towards the defect's site.", "No charge more positive than +3 was calculated, though it may reach one, so a level may be missing. Only the nearest neighbours are listed, so longer bonds may be left out."]}, "run_times": {"this_property": ["Our DFT code, r²SCAN single point (32 atoms, 24 k-points): 22 s on 4 vCPUs (AMD EPYC).", "Our DFT code, HSE06 single point with band energies (32 atoms, 12 k-points, bands at 1 k-point): 1.8 min on 16 vCPUs (AMD EPYC).", "Our DFT code, r²SCAN single point with band energies (32 atoms, 48 k-points, bands at 4 k-points): 11 s on 16 vCPUs (AMD EPYC).", "Our DFT code, r²SCAN DFPT Γ-point phonons, permittivity and Born charges with their ground state (32 atoms, 24 k-points, further k-points of its own for the field's response): 1.7 min on 16 vCPUs (AMD EPYC).", "pydefect, finite-size charge corrections, 22 runs: 2 to 4 s each on 4 vCPUs, summing to 55 s.", "Its runs, timed or not, include those on the perfect crystal, and the semilocal search for the defect's structures."]}}